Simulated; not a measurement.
{"formula": "Sr2LaBiO6", "space_group": "C2/m", "property": "elastic stiffness", "method": {"name": "r²SCAN, from the stresses under strains of about 1% with the atoms relaxed, at 0 K", "program": "dft", "known_error": "In our tests of r²SCAN on semiconductors and insulators without moments, the bulk modulus was typically 6% from the measured one (167 crystals), and the shear modulus 4%, mostly too high (57)."}, "notes": ["The constants are the independent ones, in Voigt's notation, with x along a and y in the plane of a and b.", "The first three moduli are a polycrystal's, as Hill's means of Reuss's and Voigt's bounds, and they give the sound speeds and the Debye temperature. The hydrostatic bulk modulus is a single crystal's, in the limit of zero pressure. The minimum conductivity is Cahill's estimate of what vibrations alone would carry in the same solid fully disordered, at high temperature, and isn't the crystal's.", "An elastically stable crystal can still have unstable vibrations.", "The values leave out spin–orbit coupling.", "The remaining notes are on the crystal's structure and ground state.", "The gap in r²SCAN is typically 20 to 30% too narrow, by our tests."], "caution": "The crystal's structure or ground state is in some doubt; see the notes after the results.", "structure": {"cell": {"a": 10.412, "b": 6.103, "c": 6.107, "beta": 124.15}, "sites": [["Sr", "4i", 0.246, 0, 0.7223], ["La", "2a", 0, 0, 0], ["Bi", "2d", 0, 0.5, 0.5], ["O", "4i", 0.2699, 0, 0.1567], ["O", "8j", 0.0656, 0.2598, 0.3337]], "relaxed_in": "r²SCAN", "starting_structure": "a guess, made by putting other elements into a known structure and scaling its cell"}, "values": {"bulk_modulus_GPa": 117, "shear_modulus_GPa": 44.0, "young_modulus_GPa": 117, "poisson_ratio": 0.33, "elastically_stable": true, "elastic_constants_GPa": {"C11": 193, "C12": 57.8, "C13": 94.8, "C22": 182, "C23": 95.8, "C33": 196, "C44": 65.9, "C55": 58.6, "C66": 18.8, "C15": 5.2, "C25": -12.1, "C35": -18.0, "C46": -9.6}, "density_g_per_cm3": 6.4, "hydrostatic_bulk_modulus_GPa": 116, "bulk_modulus_bounds_GPa": [116, 119], "shear_modulus_bounds_GPa": [37.8, 50.2], "universal_anisotropy_index": 1.7, "bulk_over_shear_modulus": 2.67, "young_moduli_along_x_y_z_GPa": [143, 134, 118], "linear_compressibilities_along_x_y_z_per_TPa": [3.13, 3.53, 1.96], "longitudinal_sound_speed_km_per_s": 5.24, "transverse_sound_speed_km_per_s": 2.62, "mean_sound_speed_km_per_s": 2.94, "debye_temperature_K": 347, "minimum_lattice_thermal_conductivity_W_per_m_K": 0.92}, "ground_state": {"method": "r²SCAN", "program": "dft", "energy_above_hull_meV_per_atom": 21, "magnetic_order": "none"}, "notes_on_the_results": {"notes": ["The remaining notes are on the crystal's structure and ground state.", "The crystal lies 21 meV per atom above another structure of this formula, one from the Materials Project in space group P2_1/c."]}, "run_times": {"this_property": ["r²SCAN relaxation in a fixed cell for the elastic constants, 9 runs (10 atoms, 5×5×5 k-mesh): from 10 s (1 step) to 21 s (4 steps) on 16 vCPUs (Intel Xeon), summing to 2.2 min."]}}